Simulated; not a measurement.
{"material": "amorphous In₅₆Si₂₆Ga₁₀W₈ oxide", "family": "amorphous oxide semiconductors", "design": {"base": "In", "second": "W", "second_percent": 8, "third": "Si", "third_percent": 26, "fourth": "Ga", "fourth_percent": 10}, "nominal_atomic_percent": {"Ga": 3.64, "In": 20.36, "O": 63.64, "Si": 9.45, "W": 2.91}, "method": "One cell of this glass, which learned potentials quenched from the melt and DFT then relaxed. One cell's values scatter about the glass's. Springs kept the hot anions from pairing. So fast a quench leaves more disorder than a real glass has, and the composition may really crystallise or unmix. VASP then calculated the cells in r²SCAN+rVV10 at one k-point, without spin. A cell counts as relaxed if no force is over 0.15 eV/Å. A learned potential proposes how the ions follow a strain or a field, and directions in which it slides are pinned. That can leave one cell's modulus a fifth too high. The moduli are Voigt's averages, an upper bound. Neighbours are counted within 1.32 times the cation's usual distance to its three nearest anions, and their means are over the cations. The mean bond length averages each kind of bond's median. The formation energy is from the elements' crystals and molecules, whose runs had their own cutoff and k-meshes, with no correction. The electrons' responses are plain r²SCAN's. The spectrum is of independent electrons on a finer mesh, with the empty bands raised by HSE06's shift. Tauc's line is fitted where α is 30,000 to 200,000 per cm, and no gap is given where it ends well below the cells' lowest transitions. The index is at 633 nm, from ε∞ in a finite field, with that spectrum's dispersion.", "check_against_measurements": {"summary": "Against measurements on dense films and bulk glasses of oxides and oxynitrides, this method's mean error, and its root-mean-square error in a change, were: density 1% low and 5% (45 cases); Young's modulus 18% low and 21% (29 cases); index 1% high and 3% (34 cases); dielectric constant κ 3% low and 37% (76 cases); Tauc gap 13% low and 23% (31 cases, and 1 with no value). Over amorphous materials of all sorts, they were 1% high and 2% for 50 bond lengths, and 1% high and 13% for 53 coordination numbers. No formation energy or thermal conductivity was compared.", "properties": {"density": {"bar": "met", "least_change_taken_as_resolved": "12%"}, "Young's modulus": {"bar": "missed, with an error in a change of 21% (23% among films), against a bar of 11% and 64% for predicting no change", "least_change_taken_as_resolved": "26%"}, "refractive index": {"bar": "missed, with an error in a change of 4.1% among films, against a bar of 3.5% and 19% for predicting no change", "least_change_taken_as_resolved": "7%"}, "dielectric constant κ": {"bar": "missed, with an error in a change of 37% (45% among films), against a bar of 15% and 90% for predicting no change", "least_change_taken_as_resolved": "57%"}, "mean bond length": {"bar": "missed, with an error in a change of 2.7% among films, against a bar of 2% and 22% for predicting no change", "least_change_taken_as_resolved": "4%"}, "mean coordination number": {"bar": "missed, with an error in a change of 13% (15% among films), against a bar of 10% and 69% for predicting no change", "least_change_taken_as_resolved": "17%"}}}, "atoms_in_the_cell": {"Ga": 3, "In": 21, "O": 65, "Si": 10, "W": 3}, "density_g_per_cm3": 5.455, "youngs_modulus_gpa": 82.978, "mean_coordination": 5.108, "mean_bond_length_angstrom": 2.003, "formation_energy_ev_per_atom": -2.181, "static_dielectric_constant": 12.019, "refractive_index": 1.886, "bulk_modulus_gpa": 70.768, "shear_modulus_gpa": 31.803, "electronic_dielectric_constant": 3.43, "hse06_gap_between_levels_at_gamma_ev": 3.447, "failures": [], "structure_from_the_learned_potential": {"cubic_cell_side_angstrom": 11.141, "positions_angstrom": {"Ga": [[6.934, 6.124, 7.729], [6.672, 6.372, 4.283], [6.476, 4.049, 2.377]], "In": [[5.482, 0.257, 9.341], [5.275, 9.183, 4.361], [7.504, 2.91, 7.467], [10.464, 1.521, 2.438], [6.82, 5.539, 10.679], [9.6, 4.189, 1.066], [2.26, 3.364, 5.816], [4.757, 8.035, 1.389], [8.712, 8.128, 5.817], [7.972, 8.981, 9.628], [4.421, 3.353, 8.951], [5.988, 1.447, 4.638], [10.399, 9.841, 0.792], [4.712, 1.837, 1.276], [1.7, 8.52, 9.701], [2.196, 0.869, 8.008], [0.522, 7.308, 2.17], [8.445, 7.473, 1.912], [3.401, 5.926, 3.774], [2.176, 0.692, 0.108], [1.351, 8.269, 5.535]], "O": [[9.704, 10.591, 9.919], [10.663, 7.166, 5.811], [1.906, 11.072, 3.479], [0.264, 3.312, 1.801], [10.215, 4.862, 10.226], [9.058, 0.186, 1.698], [6.386, 9.561, 6.005], [2.278, 4.425, 0.639], [5.089, 7.209, 3.794], [3.59, 6.33, 1.556], [3.704, 11.052, 1.365], [8.656, 6.997, 10.483], [4.634, 8.311, 7.869], [9.124, 1.851, 8.372], [4.559, 2.694, 5.587], [4.501, 4.975, 10.296], [3.463, 9.032, 5.585], [9.878, 4.819, 4.846], [7.753, 5.072, 3.364], [7.784, 4.881, 8.832], [9.882, 5.321, 7.458], [5.752, 4.489, 7.154], [6.493, 6.791, 1.187], [3.563, 5.114, 5.786], [3.957, 10.805, 7.699], [6.123, 9.374, 2.222], [3.461, 8.993, 2.776], [0.979, 4.885, 6.191], [7.196, 10.538, 8.4], [2.082, 8.696, 7.623], [8.172, 9.289, 0.641], [2.794, 2.863, 7.871], [1.653, 7.055, 3.865], [8.477, 7.551, 8.074], [0.026, 7.227, 9.112], [1.846, 1.262, 5.929], [6.067, 2.316, 2.783], [10.17, 8.703, 2.499], [0.586, 10.119, 5.577], [2.602, 2.118, 1.685], [7.505, 4.101, 0.806], [0.581, 1.681, 9.302], [10.985, 1.273, 4.337], [6.981, 0.984, 6.395], [2.315, 4.111, 3.406], [7.825, 7.816, 3.891], [8.885, 10.056, 6.437], [6.414, 0.584, 0.585], [0.249, 0.534, 0.751], [5.529, 4.752, 4.27], [7.242, 6.539, 6.025], [9.483, 2.268, 11.096], [10.034, 6.069, 1.772], [3.684, 7.872, 10.384], [4.005, 1.576, 10.334], [6.047, 6.889, 9.235], [0.87, 8.492, 0.438], [9.054, 3.027, 2.963], [7.78, 3.262, 5.384], [1.988, 10.605, 9.601], [6.128, 2.218, 8.867], [5.77, 9.331, 10.142], [7.259, 0.074, 3.495], [4.523, 0.011, 3.901], [4.785, 4.036, 1.482]], "Si": [[3.341, 10.599, 2.897], [1.849, 3.521, 1.959], [4.952, 4.262, 5.717], [4.966, 8.098, 9.421], [3.563, 9.293, 7.171], [1.018, 0.314, 4.829], [8.674, 3.958, 4.232], [10.696, 5.524, 6.045], [3.79, 5.01, 0.629], [7.4, 10.585, 6.748]], "W": [[10.048, 1.269, 9.763], [9.745, 6.171, 9.137], [7.316, 10.732, 1.788]]}}, "structure_relaxed_by_dft": {"cubic_cell_side_angstrom": 11.1, "positions_angstrom": {"Ga": [[6.907, 6.092, 7.685], [6.638, 6.365, 4.249], [6.48, 4.001, 2.4]], "In": [[5.487, 0.277, 9.351], [5.34, 9.167, 4.312], [7.516, 2.922, 7.455], [10.4, 1.522, 2.442], [6.791, 5.52, 10.659], [9.579, 4.196, 1.061], [2.261, 3.376, 5.777], [4.674, 8.004, 1.334], [8.685, 8.129, 5.794], [7.959, 8.955, 9.599], [4.401, 3.345, 8.911], [5.928, 1.367, 4.62], [10.36, 9.806, 0.814], [4.678, 1.787, 1.299], [1.687, 8.481, 9.636], [2.189, 0.853, 7.945], [0.563, 7.312, 2.171], [8.419, 7.415, 1.932], [3.38, 5.928, 3.77], [2.14, 0.713, 0.066], [1.369, 8.241, 5.539]], "O": [[9.651, 10.522, 9.914], [10.616, 7.167, 5.791], [1.83, 11.017, 3.448], [0.254, 3.294, 1.822], [10.191, 4.85, 10.184], [8.987, 0.207, 1.719], [6.345, 9.582, 6.022], [2.267, 4.365, 0.648], [5.048, 7.197, 3.792], [3.557, 6.274, 1.563], [3.635, 10.97, 1.324], [8.633, 6.988, 10.457], [4.659, 8.266, 7.815], [9.116, 1.819, 8.349], [4.554, 2.669, 5.542], [4.483, 4.952, 10.269], [3.498, 9.01, 5.527], [9.944, 4.804, 4.774], [7.773, 5.115, 3.343], [7.778, 4.868, 8.814], [9.816, 5.287, 7.392], [5.755, 4.471, 7.112], [6.442, 6.766, 1.206], [3.598, 5.1, 5.748], [3.975, 10.774, 7.672], [5.962, 9.386, 2.155], [3.306, 8.897, 2.707], [1.027, 4.929, 6.216], [7.194, 10.539, 8.394], [2.127, 8.643, 7.575], [8.096, 9.245, 0.709], [2.787, 2.853, 7.819], [1.607, 6.986, 3.897], [8.444, 7.526, 8.044], [0.029, 7.199, 9.025], [1.841, 1.281, 5.88], [6.093, 2.241, 2.772], [10.144, 8.682, 2.524], [0.604, 10.092, 5.622], [2.583, 2.075, 1.718], [7.488, 4.085, 0.813], [0.61, 1.675, 9.306], [10.881, 1.259, 4.352], [6.996, 1.029, 6.361], [2.313, 4.079, 3.428], [7.729, 7.887, 3.871], [8.876, 10.048, 6.427], [6.374, 0.577, 0.528], [0.209, 0.555, 0.71], [5.539, 4.706, 4.2], [7.23, 6.527, 5.983], [9.435, 2.276, 11.066], [10.036, 6.063, 1.779], [3.671, 7.835, 10.334], [3.974, 1.587, 10.296], [6.019, 6.83, 9.198], [0.857, 8.453, 0.415], [8.988, 3.023, 2.956], [7.789, 3.355, 5.405], [1.976, 10.552, 9.535], [6.121, 2.229, 8.84], [5.763, 9.282, 10.099], [7.191, 11.044, 3.535], [4.443, 11.076, 3.85], [4.777, 3.977, 1.49]], "Si": [[3.253, 10.504, 2.854], [1.839, 3.483, 1.983], [4.976, 4.231, 5.666], [4.961, 8.055, 9.372], [3.603, 9.265, 7.114], [0.982, 0.317, 4.82], [8.679, 3.988, 4.221], [10.684, 5.526, 6.015], [3.778, 4.951, 0.642], [7.395, 10.589, 6.745]], "W": [[10.027, 1.252, 9.76], [9.699, 6.147, 9.079], [7.256, 10.682, 1.776]]}}, "run_times": ["melt and quench on the learned potential PET-MAD-S 1.6 (with VASP's single points, to correct its pressure), 6 runs (99 to 102 atoms): 2,897 to 5,956 s each on 16 vCPUs (AMD EPYC, Intel Xeon).", "r²SCAN+rVV10 relaxation in VASP, 6 runs (99 to 102 atoms): 1,031 to 24,313 s each on 16 vCPUs (AMD EPYC).", "r²SCAN response to a field in VASP, 4 runs (99 to 102 atoms): 1,407 to 3,746 s each on 16 vCPUs (AMD EPYC, Intel Xeon).", "r²SCAN+rVV10 force constants in VASP, 4 runs (99 to 102 atoms): 1,131 to 5,657 s each on 16 vCPUs (AMD EPYC).", "r²SCAN+rVV10 elastic constants in VASP, 6 runs (99 to 102 atoms): 2,705 to 4,080 s each on 16 vCPUs (AMD EPYC, Intel Xeon).", "HSE06 levels in VASP, 4 runs (99 to 102 atoms): 278 to 337 s each on 16 vCPUs (AMD EPYC).", "r²SCAN optical spectrum in VASP, 4 runs (99 to 102 atoms): 1,106 to 1,940 s each on 16 vCPUs (AMD EPYC, Intel Xeon)."]}